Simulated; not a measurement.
{"formula": "FeIrSi", "space_group": "Pnma", "property": "orbital make-up of the electronic states", "method": {"name": "r²SCAN, with Löwdin's projections of the states", "program": "our DFT code", "known_error": "In our tests on 61 crystals, our DFT code and VASP agreed within 0.05 eV on a centre and 1 point on a share nine times in ten, but another choice of orbitals often changes a share by 10 to 60% of itself, and typically moves a centre by 0.1 eV, or by 0.3 for an early metal's d and 0.7 for a metal's p."}, "notes": ["Our DFT code projects the states on free atoms' orbitals, made orthogonal by Löwdin's method, and our own script averages over energy, so counts and shares are approximate.", "A shell's centre is the mean energy of the middle 80% of its filled states, over all its element's atoms, and its marks are the means around their 10% and 90% points. Its count includes its share of the bonds, so a formally empty shell has one too.", "Energies are from the Fermi level, and states are counted down to −12 eV, or −17 for Si 3p. A shell may have gaps between its marks, so its centre is a mean and needn't be a level. Weight in a distant band can pull a mark far out, and the centre too.", "Densities of states are of both spins, and are converged to about 5%, except beside narrow peaks and in dips. Those at the Fermi level are averaged over about 0.1 eV, so beside a steep edge they take in its tail.", "The rest of the states lies in shells that aren't named, such as most elements' outer s, or in no orbital, as between the atoms. Most metals' empty p shells aren't projected on, so their neighbours' counts and shares take in part of that weight.", "These states are calculated without spin–orbit coupling, which would split Ir 5d.", "The remaining notes are on the crystal's structure and ground state.", "r²SCAN puts the magnetic metals Cr, Fe and Co too low in energy beside many of their compounds, so one that has been made can seem unstable, most of all where that element is among its competing phases.", "r²SCAN can give a metal moments that are too large, or that the real one lacks, and can choose the wrong order."], "structure": {"cell": {"a": 5.024, "b": 3.915, "c": 7.728}, "sites": [["Fe", "4c", 0.0467, 0.25, 0.2322], ["Ir", "4c", 0.193, 0.25, 0.562], ["Si", "4c", 0.1957, 0.25, 0.888]], "relaxed_in": "r²SCAN", "starting_structure": "a calculated one from the Alexandria database"}, "values": {"filled_shells": {"Fe 3d": {"electrons_per_atom": 6.7, "centre_eV": -3.09, "lower_mark_eV": -5.5, "upper_mark_eV": -0.8}, "Ir 5d": {"electrons_per_atom": 8.1, "centre_eV": -3.94, "lower_mark_eV": -6.8, "upper_mark_eV": -1.4}, "Si 3p": {"electrons_per_atom": 2.9, "centre_eV": -5.37, "lower_mark_eV": -8.4, "upper_mark_eV": -1.7}}, "states_at_the_fermi_level_per_eV_per_atom": 0.57, "mean_states_per_eV_per_atom_in_ranges_from_the_fermi_level": {"−1.5 to 0 eV": 0.59, "−0.3 to 0 eV": 0.51, "0 to 0.3 eV": 0.55, "0 to 1.5 eV": 0.65}, "shares_at_the_fermi_level_percent": {"Fe 3d": 58, "Ir 5d": 23, "Si 3p": 9, "the rest": 10}, "states_at_the_fermi_level_per_eV_per_atom_of_its_element": {"Fe 3d": 1.0, "Ir 5d": 0.4, "Si 3p": 0.16}}, "ground_state": {"method": "r²SCAN", "program": "our DFT code", "energy_above_hull_meV_per_atom": 101, "magnetic_order": "ferromagnetic"}, "notes_on_the_results": {"notes": ["Within 1.5 eV of the Fermi level the density of states, per eV and atom and averaged over about 0.1 eV, is highest (0.83) at −1.45 eV. Within 1.5 eV of the Fermi level it is lowest (0.48) at −0.25 eV.", "The remaining notes are on the crystal's structure and ground state.", "Another structure of this formula, one built by analogy with a form of MnIrSi, in space group Pnma too but with its atoms arranged differently, lies 29 meV per atom below the crystal."]}, "run_times": {"this_property": ["Our DFT code, r²SCAN single point with density of states (12 atoms, 315 k-points, 1,989-point k-mesh for the density of states, spin-polarised): 49 s on 16 vCPUs (AMD EPYC)."]}}